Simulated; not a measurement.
{"formula": "La5AgSi2", "space_group": "I4/mcm", "property": "magnetic ground state among collinear orders", "method": {"name": "r²SCAN", "program": "dft", "known_error": "On metals with no moment on V to Ni or in an f shell in our tests, it told rightly whether a magnet has a net moment or is an antiferromagnet in 4 of 7, gave moments to 7 of 18 that have no magnetic order, and made weak magnets' moments several times too large. Its competing phases and elements may have used any of our builds. Put on one zero, their energies agreed within 0.13 meV per atom in nine of ten, but about one magnetic run in fifty ended in another state."}, "notes": ["The moments are spins alone, and a site's is that within a sphere whose radius is about 0.4 of its atom's shortest bond.", "A label such as La1 counts that element's sites, in the structure's order."], "caution": "Some of these results are doubtful; see the notes after them.", "structure": {"cell": {"a": 7.894, "c": 15.349}, "sites": [["La", "4c", 0, 0, 0], ["La", "16l", 0.1764, 0.6764, 0.1395], ["Ag", "4a", 0, 0, 0.25], ["Si", "8h", 0.3885, 0.8885, 0]], "relaxed_in": "r²SCAN", "starting_structure": "a calculated one from the Alexandria database"}, "values": {"magnetic_order": "antiferromagnetic", "kind_of_order_is_decided_in_this_method": false, "net_moment_μB_per_formula_unit": 0.0, "site_moments_μB": {"La1": [0.24, -0.24], "La2": [0.12, -0.12]}, "list_of_orders": [{"order": "the ground state's order (spins opposed in all of the La1–La1 pairs at 7.61 Å)", "energy_meV_per_magnetic_atom": -2.1}, {"order": "no moments", "energy_meV_per_magnetic_atom": 0}]}, "ground_state": {"method": "r²SCAN", "program": "dft", "energy_above_hull_meV_per_atom": 24}, "notes_on_the_results": {"notes": ["By their coarse meshes of k-points, the list's energies can be several meV off.", "The magnetic order is undecided, since the lowest states are too close to rank with confidence. The values are for one of them. Spins are parallel out to 3.61 Å, and opposed in all of the La2–La2 pairs at 3.77 Å and in none at 3.94 Å. The spins form (001) layers 2.1 to 3.4 Å apart, three up and three down. DFT often gives a metal weak moments that the real one lacks, so this one's may not be real.", "This is the lowest state found from eight collinear starts. The list's distances and energies, per La, are from rougher runs with fewer k-points, on the structure relaxed from parallel spins. With the two compared states relaxed and with the full k-points, this state lies 3.2 meV per La below the state without moments."]}}